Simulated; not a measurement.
{"material": "amorphous Si₅₄Ge₂₂Ti₁₆B₈ oxide", "family": "silicate glasses and oxynitrides", "design": {"base": "Si", "second": "Ti", "second_percent": 16, "third": "B", "third_percent": 8, "fourth": "Ge", "fourth_percent": 22, "nitrogen": 0}, "nominal_atomic_percent": {"B": 2.7, "Ge": 7.43, "O": 66.22, "Si": 18.24, "Ti": 5.41}, "method": "One cell of this glass, which learned potentials quenched from the melt and DFT then relaxed. One cell's values scatter about the glass's. Springs kept the hot anions from pairing. So fast a quench leaves more disorder than a real glass has, and the composition may really crystallise or unmix. VASP then calculated the cells in r²SCAN+rVV10 at one k-point, without spin. A learned potential proposes how the ions follow a strain or a field, and directions in which it slides are pinned. That can leave one cell's modulus a fifth too high. The moduli are Voigt's averages, an upper bound. Neighbours are counted within 1.32 times the cation's usual distance to its three nearest anions, and their means are over the cations. The mean bond length averages each kind of bond's median. The formation energy is from the elements' crystals and molecules, with no correction. The electrons' responses are plain r²SCAN's. The spectrum is of independent electrons on a finer mesh, with the empty bands raised by HSE06's shift. Tauc's line is fitted where α is 30,000 to 200,000 per cm, and no gap is given where it ends well below the cells' lowest transitions. The index is at 633 nm, from ε∞ in a finite field, with that spectrum's dispersion.", "check_against_measurements": {"summary": "Against measurements on dense films and bulk glasses of oxides and oxynitrides, this method's mean error, and its root-mean-square error in a change, were: density 1% low and 5% (45 cases); Young's modulus 18% low and 21% (29 cases); index 1% high and 3% (34 cases); dielectric constant κ 3% low and 37% (76 cases); Tauc gap 13% low and 23% (31 cases, and 1 with no value). Over amorphous materials of all sorts, they were 1% high and 2% for 50 bond lengths, and 1% high and 13% for 53 coordination numbers. No formation energy or thermal conductivity was compared.", "properties": {"density": {"bar": "met", "least_change_taken_as_resolved": "12%"}, "Young's modulus": {"bar": "missed, with an error in a change of 21% (23% among films), against a bar of 11% and 64% for predicting no change", "least_change_taken_as_resolved": "26%"}, "refractive index": {"bar": "missed, with an error in a change of 4.1% among films, against a bar of 3.5% and 19% for predicting no change", "least_change_taken_as_resolved": "7%"}, "dielectric constant κ": {"bar": "missed, with an error in a change of 37% (45% among films), against a bar of 15% and 90% for predicting no change", "least_change_taken_as_resolved": "57%"}, "Tauc gap": {"bar": "missed, with an error in a change of 23%, against a bar of 9% and 39% for predicting no change", "least_change_taken_as_resolved": "26%"}, "mean bond length": {"bar": "missed, with an error in a change of 2.7% among films, against a bar of 2% and 22% for predicting no change", "least_change_taken_as_resolved": "4%"}, "mean coordination number": {"bar": "missed, with an error in a change of 13% (15% among films), against a bar of 10% and 69% for predicting no change", "least_change_taken_as_resolved": "17%"}}}, "atoms_in_the_cell": {"B": 4, "Ge": 7, "O": 66, "Si": 18, "Ti": 5}, "density_g_per_cm3": 2.439, "youngs_modulus_gpa": 52.076, "mean_coordination": 3.971, "mean_bond_length_angstrom": 1.664, "formation_energy_ev_per_atom": -2.681, "bulk_modulus_gpa": 32.436, "shear_modulus_gpa": 21.127, "failures": [], "structure_from_the_learned_potential": {"cubic_cell_side_angstrom": 11.706, "positions_angstrom": {"B": [[0.774, 1.234, 1.838], [3.98, 2.891, 11.635], [8.287, 4.503, 9.817], [5.053, 4.426, 2.879]], "Ge": [[2.743, 10.36, 4.747], [6.7, 2.671, 11.288], [1.159, 2.118, 8.199], [3.377, 9.111, 0.717], [7.935, 7.067, 9.7], [5.359, 9.162, 9.852], [11.528, 11.22, 9.296]], "O": [[9.786, 3.564, 5.358], [1.757, 6.606, 6.454], [9.105, 4.764, 0.936], [3.764, 11.051, 3.57], [10.622, 9.497, 0.2], [5.916, 10.8, 9.92], [11.416, 5.576, 7.862], [8.743, 6.009, 5.007], [10.35, 11.273, 8.026], [8.011, 10.216, 7.464], [8.221, 4.068, 3.305], [4.863, 2.368, 5.875], [2.876, 3.666, 11.413], [3.447, 6.737, 4.399], [2.555, 2.547, 4.879], [4.603, 8.563, 11.291], [2.718, 2.536, 7.517], [4.94, 1.544, 3.19], [8.776, 0.804, 6.391], [9.532, 2.319, 1.835], [7.044, 3.151, 1.223], [10.701, 0.114, 10.739], [10.605, 5.155, 3.359], [10.961, 7.088, 5.845], [7.983, 0.589, 8.94], [8.392, 10.472, 10.776], [10.116, 7.874, 3.595], [0.439, 4.565, 5.622], [5.59, 3.919, 3.96], [6.678, 8.15, 9.342], [11.297, 6.857, 10.137], [8.565, 8.512, 5.624], [5.1, 3.172, 10.865], [4.507, 4.905, 1.898], [8.011, 3.264, 10.263], [9.672, 4.897, 9.754], [9.222, 11.47, 1.28], [11.078, 7.087, 0.986], [3.596, 10.823, 0.957], [1.912, 1.219, 2.731], [1.627, 11.693, 5.137], [0.317, 9.579, 9.635], [9.218, 7.134, 8.435], [1.188, 0.446, 8.734], [8.799, 7.049, 11.191], [0.774, 3.065, 9.578], [1.316, 6.785, 2.952], [11.696, 4.65, 0.075], [6.02, 8.97, 6.33], [1.915, 8.969, 4.1], [3.563, 8.147, 2.166], [7.327, 5.403, 9.501], [7.374, 10.802, 4.982], [3.551, 4.676, 6.14], [11.563, 2.397, 7.06], [0.832, 1.873, 0.687], [4.247, 7.172, 6.809], [7.085, 1.76, 4.656], [1.78, 8.671, 0.11], [4.301, 9.146, 8.489], [0.096, 2.125, 4.486], [9.233, 0.539, 3.793], [3.498, 9.755, 6.18], [6.97, 0.961, 11.331], [3.934, 1.815, 0.766], [11.43, 0.554, 2.346]], "Si": [[11.322, 3.154, 5.657], [1.542, 1.409, 4.372], [8.806, 11.602, 7.728], [4.53, 8.766, 6.935], [10.425, 6.181, 8.944], [9.325, 4.691, 4.276], [0.288, 5.978, 6.408], [7.469, 9.599, 6.078], [7.303, 11.553, 10.222], [8.103, 0.553, 4.939], [5.606, 2.324, 4.416], [9.742, 10.811, 11.615], [3.419, 3.063, 6.154], [3.259, 6.255, 5.937], [9.564, 7.415, 5.056], [8.489, 3.556, 1.802], [2.599, 7.671, 3.374], [9.824, 0.816, 2.332]], "Ti": [[0.152, 8.477, 11.084], [1.106, 3.361, 11.323], [10.205, 5.804, 11.678], [3.792, 0.56, 2.125], [11.253, 6.739, 2.746]]}}, "structure_relaxed_by_dft": {"cubic_cell_side_angstrom": 11.7, "positions_angstrom": {"B": [[0.799, 1.237, 1.803], [3.974, 2.939, 11.648], [8.289, 4.467, 9.831], [5.063, 4.423, 2.84]], "Ge": [[2.732, 10.341, 4.706], [6.682, 2.655, 11.304], [1.16, 2.119, 8.2], [3.346, 9.111, 0.705], [7.92, 7.038, 9.676], [5.34, 9.143, 9.827], [11.515, 11.229, 9.327]], "O": [[9.786, 3.553, 5.36], [1.774, 6.605, 6.446], [9.037, 4.763, 0.925], [3.749, 11.019, 3.509], [10.596, 9.491, 0.237], [5.919, 10.774, 9.879], [11.438, 5.551, 7.876], [8.751, 6.003, 5.024], [10.362, 11.334, 8.037], [8.047, 10.233, 7.47], [8.204, 4.071, 3.315], [4.881, 2.372, 5.879], [2.854, 3.698, 11.438], [3.456, 6.725, 4.381], [2.569, 2.535, 4.88], [4.586, 8.57, 11.281], [2.723, 2.532, 7.517], [4.9, 1.538, 3.217], [8.76, 0.853, 6.408], [9.544, 2.341, 1.842], [7.023, 3.09, 1.26], [10.681, 0.122, 10.77], [10.598, 5.136, 3.357], [10.965, 7.075, 5.874], [7.981, 0.605, 8.961], [8.378, 10.463, 10.789], [10.14, 7.857, 3.612], [0.452, 4.556, 5.623], [5.569, 3.921, 3.939], [6.65, 8.112, 9.316], [11.283, 6.84, 10.149], [8.583, 8.515, 5.638], [5.101, 3.224, 10.879], [4.553, 4.904, 1.841], [8.016, 3.229, 10.298], [9.676, 4.867, 9.768], [9.201, 11.483, 1.305], [11.024, 7.08, 0.994], [3.494, 10.84, 0.901], [1.929, 1.229, 2.705], [1.627, 11.682, 5.097], [0.271, 9.568, 9.64], [9.217, 7.088, 8.421], [1.197, 0.466, 8.798], [8.788, 7.046, 11.171], [0.759, 3.104, 9.557], [1.331, 6.747, 2.92], [11.666, 4.648, 0.119], [6.04, 8.99, 6.345], [1.896, 8.942, 4.076], [3.565, 8.15, 2.153], [7.329, 5.364, 9.501], [7.408, 10.815, 4.991], [3.557, 4.671, 6.127], [11.57, 2.372, 7.041], [0.873, 1.861, 0.64], [4.273, 7.172, 6.782], [7.091, 1.769, 4.617], [1.741, 8.649, 0.132], [4.28, 9.144, 8.465], [0.112, 2.139, 4.455], [9.273, 0.574, 3.818], [3.522, 9.748, 6.128], [6.904, 0.937, 11.334], [3.951, 1.846, 0.772], [11.44, 0.567, 2.312]], "Si": [[11.327, 3.146, 5.644], [1.555, 1.413, 4.343], [8.812, 11.636, 7.741], [4.54, 8.768, 6.913], [10.43, 6.147, 8.95], [9.321, 4.685, 4.282], [0.308, 5.967, 6.419], [7.492, 9.609, 6.09], [7.289, 11.539, 10.221], [8.121, 0.58, 4.944], [5.606, 2.331, 4.411], [9.721, 10.808, 11.639], [3.431, 3.06, 6.154], [3.276, 6.251, 5.925], [9.576, 7.41, 5.075], [8.466, 3.549, 1.812], [2.6, 7.646, 3.352], [9.834, 0.835, 2.34]], "Ti": [[0.116, 8.467, 11.09], [1.087, 3.378, 11.311], [10.166, 5.794, 11.689], [3.804, 0.561, 2.088], [11.253, 6.722, 2.744]]}}, "run_times": ["melt and quench on the learned potential PET-MAD-S 1.6, 6 runs (98 to 100 atoms): 3,845 to 8,193 s each on 4 vCPUs (AMD EPYC, Intel Xeon).", "r²SCAN+rVV10 relaxation in VASP, 6 runs (98 to 100 atoms): 469 to 1,693 s each on 16 vCPUs (AMD EPYC, Intel Xeon).", "r²SCAN response to a field in VASP, 4 runs (98 to 100 atoms): 1,046 to 2,487 s each on 16 vCPUs (AMD EPYC, Intel Xeon).", "r²SCAN+rVV10 force constants in VASP, 4 runs (98 to 100 atoms): 1,060 to 1,441 s each on 16 vCPUs (AMD EPYC, Intel Xeon).", "r²SCAN+rVV10 elastic constants in VASP, 6 runs (98 to 100 atoms): 1,755 to 2,724 s each on 16 vCPUs (AMD EPYC, Intel Xeon).", "HSE06 levels in VASP, 4 runs (98 to 100 atoms): 169 to 213 s each on 16 vCPUs (AMD EPYC, Intel Xeon).", "r²SCAN optical spectrum in VASP, 4 runs (98 to 100 atoms): 437 to 841 s each on 16 vCPUs (AMD EPYC, Intel Xeon).", "r²SCAN response to a field in VASP (again, by damped steps, as the Born charges had missed their sum rule) (98 atoms): 3,148 s on 16 vCPUs (AMD EPYC)."]}